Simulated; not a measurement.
{"formula": "Cu6MnWSe8", "space_group": "P-4m2", "property": "magnetic moments under pressure", "method": {"name": "r²SCAN, from cells of slightly less and more volume with the shape and atoms relaxed, at 0 K", "program": "dft", "known_error": "In our tests of r²SCAN on three strongly magnetic metals, the net moment's fall with pressure was within 12% of the measured one in two of them, but three times too small in YFe₂, and in 29 crystals whose d ln m/d ln V was 1 or more, another meta-GGA found no magnetic order in half, and typically differed by a factor of two in the rest."}, "notes": ["The values leave out spin–orbit coupling.", "The remaining notes are on the crystal's structure and ground state.", "Without a U, r²SCAN can turn an insulating sulfide or selenide with moments into a metal, as r²SCAN did GaV₄S₈ in our tests, though most such metals had no gap in HSE06 either.", "r²SCAN can give a metal moments that are too large, or that the real one lacks, and can choose the wrong order."], "caution": "The crystal's structure or ground state is in some doubt; see the notes after the results.", "values": {"log_moment_slope_with_log_volume": -0.15, "hydrostatic_bulk_modulus_GPa": 37.0}, "structure": {"cell": {"a": 7.9, "c": 5.591}, "sites": [["Cu", "1a", 0, 0, 0], ["Cu", "1b", 0.5, 0.5, 0], ["Cu", "4i", 0.2507, 0.2507, 0.5], ["Mn", "1c", 0.5, 0.5, 0.5], ["W", "1d", 0, 0, 0.5], ["Se", "4j", 0.2479, 0, 0.2531], ["Se", "4k", 0.2493, 0.5, 0.2505]], "relaxed_in": "r²SCAN", "starting_structure": "a calculated one, made by putting other elements into a structure from the Materials Project or the Crystallography Open Database and relaxing it with the learned potential PET-OMat"}, "ground_state": {"method": "r²SCAN", "program": "dft", "energy_above_hull_meV_per_atom": 10, "magnetic_order": "ferromagnetic"}, "notes_on_the_results": {"notes": ["With 2% less and more volume (steps of 0.02 in ln V), and the shape and atoms relaxed, in the same magnetic order, the pressure changes by +0.77 and −0.71 GPa, which is a bulk modulus of 37.0 GPa. Each 1% of volume changes a by 0.35% and c by 0.31%.", "The integral of the spin density's size, which is 0.29 μB per atom, changes by +0.36% when squeezed and by −0.24% when stretched, so d ln m/d ln V is −0.15. The net moment doesn't change.", "The remaining notes are on the crystal's structure and ground state.", "The Mn ions lie on a symmetry axis and, by a rough count from the net moment, may have their d level partly filled. Uniform strains that split it led to no clearly lower state, but no run started from a Jahn–Teller distortion that alternates from ion to ion. So r²SCAN could have missed a gap that needs such a distortion, or an order of the orbitals or charges."]}, "run_times": {"this_property": ["r²SCAN relaxation in a fixed cell, 5 runs (16 atoms, 250 k-points, spin-polarised): from 59 s (1 step) to 2.2 min (3 steps) on 16 vCPUs (Intel Xeon), summing to 8.5 min."]}}